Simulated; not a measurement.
{"formula": "BaV(PO4)2", "space_group": "P-1", "property": "magnetic ground state among collinear orders", "method": {"name": "r²SCAN+U (U = 1 eV on V)", "program": "dft", "known_error": "On oxides and halides with a U in our tests, it told rightly whether a magnet has a net moment or is an antiferromagnet in 158 of 184, missed measured ordered moments by 0.3 μB on average, and gave an order to 10 of 11 that really have none. Its competing phases and elements may have used any of our builds. Put on one zero, their energies agreed within 0.13 meV per atom in nine of ten, but about one magnetic run in fifty ended in another state."}, "notes": ["The moments are spins alone, and a site's is that within a sphere whose radius is about 0.4 of its atom's shortest bond.", "A U can give moments to a compound with one d electron that really has none, as it does the metal SrVO₃, and VO₂, whose ions really pair.", "With a U, an order of the d orbitals can distort a crystal far more than it really does."], "caution": "Some of these results are doubtful; see the notes after them.", "structure": {"cell": {"a": 4.873, "b": 4.88, "c": 7.641, "alpha": 88.59, "beta": 88.84, "gamma": 60.8}, "sites": [["Ba", "1a", 0, 0, 0], ["V", "1b", 0, 0, 0.5], ["P", "2i", 0.338, 0.3425, 0.2828], ["O", "2i", 0.076, 0.6697, 0.3374], ["O", "2i", 0.2672, 0.0876, 0.3641], ["O", "2i", 0.3368, 0.3238, 0.0853], ["O", "2i", 0.3401, 0.7173, 0.6549]], "relaxed_in": "r²SCAN+U (U = 1 eV on V)", "starting_structure": "a calculated one from the Alexandria database"}, "values": {"magnetic_order": "ferromagnetic", "kind_of_order_is_decided_in_this_method": false, "net_moment_μB_per_formula_unit": 1.0, "magnetisation_T": 0.073, "site_moments_μB": {"V": 0.81}, "list_of_orders": [{"order": "parallel spins", "energy_meV_per_magnetic_atom": 0}, {"order": "spins opposed in none of the V–V pairs at 4.88 Å, none at 4.94 Å and all at 7.64 Å", "energy_meV_per_magnetic_atom": 0.0}, {"order": "spins opposed in half of the V–V pairs at 4.88 Å, none at 4.94 Å and none at 7.64 Å", "energy_meV_per_magnetic_atom": 1.1}, {"order": "spins opposed in half of the V–V pairs at 4.88 Å, all at 4.94 Å and all at 7.64 Å", "energy_meV_per_magnetic_atom": 1.5}, {"order": "spins opposed in all of the V–V pairs at 4.88 Å, none at 4.94 Å and none at 7.64 Å", "energy_meV_per_magnetic_atom": 2.0}]}, "ground_state": {"method": "r²SCAN+U", "program": "dft", "energy_above_hull_meV_per_atom": 15}, "notes_on_the_results": {"notes": ["By their coarse meshes of k-points, the list's energies can be several meV off.", "The crystal's relaxation began in space group P-3 with 12 atoms in the primitive cell, and didn't keep that symmetry.", "The crystal lies 15 meV per atom above another structure of this formula, one from OQMD in space group C2/m.", "The magnetic order is undecided, since the lowest states are too close to rank with confidence. One of them has opposed spins and no net moment, and the values are for another.", "This is the lowest state found from ten collinear starts. The list's distances and energies, per V, are from rougher runs with fewer k-points, on the structure relaxed from parallel spins. With the full k-points, and relaxed only where that promised a gain, the best other state lies within 0.1 meV per V of it. In the rougher runs, an opposed order at +1.5 meV per V has a gap in r²SCAN+U that is 0.22 eV wider than parallel spins'. The list leaves out further states, from +1.5 up.", "The electrons with a U may settle in several states, and this is the lowest that a search found in this cell. The orbitals with a U have less symmetry than the starting structure, and the atoms were free to follow. A run that starts from free atoms' orbitals, with high parallel spins, ends instead in a metal. That lies 17 meV per atom above the lowest state that a search of the orbitals finds, with both on a starting guess that a learned potential had relaxed and DFT hadn't."]}}